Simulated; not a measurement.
{"formula": "GaMo4S8", "space_group": "F-43m", "property": "phonon spectrum", "method": {"name": "harmonic phonons by finite displacements in r²SCAN", "program": "Our DFT code for the forces and phonopy 4.13 for the interpolation, with our own scripts for the force constants and sums", "known_error": "In our tests of r²SCAN, 11 of 136 crystals with a measured structure had an imaginary mode, and in 7 crystals whose lowest mode was at 20i to 73i cm⁻¹, VASP's lay within 9 cm⁻¹ of it."}, "notes": ["The force constants are from frozen waves at 5 distinct wavevectors, on a superlattice that is at least 13 Å across.", "Its magnetic state has less symmetry than its space group, as has any distortion that comes with it, which can split modes, and where it makes two kinds of one named point, the softer is listed.", "The zone's boundary is listed only where a wave doubles the cell.", "The dispersion's lines are in the reciprocal axes of the conventional cell, and run from Γ up to the wave that doubles the primitive cell. A point with * is interpolated, which is least sure for the lowest branches, and can make a real mode imaginary. The moments make some equivalent directions unlike. Each line is only one of those, and its indices don't say which. Without the LO–TO splitting, its longitudinal modes may be too low at ζ = 0, and any interpolated point is less sure.", "A negative frequency is an imaginary one.", "The remaining notes are on the crystal's structure and ground state.", "r²SCAN can choose the wrong magnetic order, or give one to a crystal that really has none."], "caution": "Some of these results are doubtful; see the notes after them.", "values": {"has_imaginary_modes": true, "most_imaginary_frequency_cm-1": -146, "most_imaginary_at": "X", "highest_frequency_cm-1": 481, "optical_frequencies_at_gamma_cm-1": [-130, 121, 122, 123, 143, 145, 149, 149, 199, 217, 224, 241, 244, 245, 271, 274, 288, 291, 296, 298, 315, 332, 335, 340, 349, 353, 356, 358, 362, 364, 366, 386, 453, 464, 469, 471], "frequencies_at_zone_boundary_cm-1": {"X": [-146, 92, 93, 109, 116, 121, 122, 138, 156, 157, 165, 180, 194, 238, 243, 253, 259, 259, 264, 277, 277, 293, 308, 310, 326, 332, 342, 349, 349, 356, 356, 362, 365, 365, 395, 439, 460, 466, 479], "L": [-131, 76, 79, 98, 109, 118, 133, 141, 154, 157, 166, 194, 198, 211, 243, 258, 260, 263, 264, 270, 282, 293, 310, 314, 327, 332, 337, 346, 351, 356, 358, 361, 366, 369, 395, 441, 458, 466, 481]}, "dispersion_cm-1": {"(ζ, 0, 0)": {"ζ = 0": [-130, 0, 0, 0, 121, 122, 123, 143, 145, 149, 149, 199, 217, 224, 241, 244, 245, 271, 274, 289, 291, 296, 298, 315, 331, 335, 340, 349, 353, 356, 358, 362, 364, 366, 386, 453, 464, 469, 471], "ζ = 1/2*": [-140, 57, 67, 93, 114, 121, 121, 142, 146, 149, 155, 201, 201, 230, 245, 252, 254, 267, 267, 277, 282, 297, 306, 311, 331, 331, 340, 349, 354, 355, 358, 359, 365, 365, 392, 445, 462, 468, 477], "ζ = 1": [-146, 92, 93, 109, 116, 121, 122, 138, 156, 157, 165, 180, 194, 238, 243, 253, 259, 259, 264, 277, 277, 293, 308, 310, 326, 332, 342, 349, 349, 356, 356, 362, 365, 365, 395, 439, 460, 466, 479]}, "(ζ, ζ, 0)": {"ζ = 0": [-130, 0, 0, 0, 121, 122, 123, 143, 145, 149, 149, 199, 217, 224, 241, 244, 245, 271, 274, 289, 291, 296, 298, 315, 331, 335, 340, 349, 353, 356, 358, 362, 364, 366, 386, 453, 464, 469, 471], "ζ = 1/6*": [-131, 25, 29, 49, 119, 122, 123, 139, 148, 149, 154, 199, 214, 222, 242, 246, 247, 270, 274, 282, 290, 296, 301, 314, 331, 334, 340, 349, 353, 356, 358, 361, 364, 367, 388, 450, 464, 469, 473], "ζ = 1/2*": [-126, 75, 84, 110, 113, 120, 125, 133, 149, 160, 161, 193, 204, 214, 246, 250, 256, 262, 267, 274, 286, 293, 308, 312, 326, 332, 340, 349, 352, 354, 357, 359, 364, 370, 393, 440, 462, 466, 478], "ζ = 1": [-114, 93, 96, 116, 121, 124, 139, 139, 157, 159, 161, 187, 193, 203, 237, 258, 259, 262, 265, 275, 288, 291, 309, 310, 323, 333, 341, 350, 350, 354, 355, 363, 363, 372, 395, 437, 464, 466, 475]}, "(ζ, ζ, ζ)": {"ζ = 0": [-130, 0, 0, 0, 121, 122, 123, 143, 145, 149, 149, 199, 217, 224, 241, 244, 245, 271, 274, 289, 291, 296, 298, 315, 331, 335, 340, 349, 353, 356, 358, 362, 364, 366, 386, 453, 464, 469, 471], "ζ = 1/4*": [-127, 44, 48, 89, 116, 120, 123, 132, 150, 155, 158, 198, 207, 217, 242, 250, 254, 268, 270, 276, 291, 295, 303, 314, 329, 333, 341, 350, 354, 355, 356, 360, 360, 369, 390, 445, 466, 467, 475], "ζ = 1/2": [-120, 73, 79, 102, 111, 116, 130, 132, 155, 157, 168, 196, 197, 211, 243, 250, 256, 263, 270, 273, 288, 292, 307, 314, 326, 331, 342, 350, 354, 354, 357, 358, 359, 370, 393, 440, 464, 464, 478]}}, "density_of_states": {"bin_width_cm-1": 25, "percent_of_modes": [0, 0, 1, 3, 9, 5, 7, 4, 4, 4, 11, 6, 6, 9, 16, 3, 0, 3, 5, 2], "percent_imaginary": 2.6}, "mean_frequency_cm-1": null, "zero_point_energy_meV_per_atom": null, "vibrational_entropy_J_per_K_mol_atoms": null, "isochoric_heat_capacity_J_per_K_mol_atoms": null}, "structure": {"cell": {"a": 9.79}, "sites": [["Ga", "4a", 0, 0, 0], ["Mo", "16e", 0.3984, 0.3984, 0.3984], ["S", "16e", 0.135, 0.135, 0.135], ["S", "16e", 0.6331, 0.6331, 0.6331]], "relaxed_in": "r²SCAN", "starting_structure": "a measured one from the Crystallography Open Database"}, "ground_state": {"method": "r²SCAN", "program": "our DFT code", "energy_above_hull_meV_per_atom": 0, "magnetic_order": "ferromagnetic", "kind_of_order_is_decided_in_this_method": false}, "notes_on_the_results": {"notes": ["With so small a gap the electrons are smeared by 0.15 eV, as a metal's are, which can put some of them across it.", "The band gap in r²SCAN is too small for Born charges, so the LO–TO splitting is left out near Γ, and the top of each band of modes may be too low. So may the highest frequency, and any gap between the bands may be too wide or not be real.", "There are imaginary modes at 5 of the 5 wavevectors that were calculated. The lowest calculated mode is 146i cm⁻¹ at X. It has 65% of its kinetic energy on Mo and 34% on S. S moves furthest. So the crystal would distort at 0 K, unless zero-point motion prevents it. Heat can make such a structure stable, which harmonic phonons can't show.", "The sums over the modes don't count as values, since they need every mode to be real. With every imaginary mode, which is 2.6% of all, taken as a real one of the same size, the sums over the zone give a mean frequency of 268 cm⁻¹, a zero-point energy of 49.9 meV per atom, and at 298 K an entropy of 23.2 and a heat capacity of 21.4 J/(K·mol of atoms). The lowest gap in the spectrum runs from 168 to 179 cm⁻¹.", "The forces are those of its calculated ferromagnetic order at 0 K.", "The remaining notes are on the crystal's structure and ground state.", "The magnetic order is undecided, since the lowest states are too close to rank with confidence.", "A distortion to a lower symmetry strains the crystal by up to 0.8% and shifts atoms by up to 0.04 Å, which is averaged out in the structure that is given.", "In r²SCAN, a gap as narrow as this crystal's is often half the real one, or less."]}, "run_times": {"this_property": ["Our DFT code, r²SCAN single point, 106 runs (spin-polarised): from 28 s (13 atoms, 384 k-points) to 3.1 min (26 atoms, 192 k-points) on 16 vCPUs (AMD EPYC), summing to 3.3 h.", "phonopy, phonon spectrum and thermal properties from given force constants (13 atoms): 1 s on 4 vCPUs (AMD EPYC).", "phonopy, phonon density of states from given force constants (13 atoms): 1 s on 4 vCPUs (AMD EPYC).", "phonopy, phonon dispersion from given force constants (13 atoms): 2 s on 4 vCPUs (AMD EPYC).", "Together these used 53 vCPU-hours."]}}